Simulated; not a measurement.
{"formula": "RbKMnS3", "space_group": "P-1", "property": "Bader charges", "method": {"name": "r²SCAN+rVV10, with Bader's analysis of the density", "program": "our DFT code", "known_error": "In our tests on over 100 crystals, our DFT code's and VASP's mean charges of an element differed by 0.01 e in the median, and by about 0.3 e at most, in perchlorates, where our DFT code's match a calculation with all the electrons."}, "notes": ["Sites are numbered by element in the order of the structure's list, and are given only where an element's atoms differ by 0.05 e or more.", "A Bader charge is not an oxidation state: in a salt it's usually smaller, and in an alloy it also counts how the atoms share the space.", "Our own script averages the atoms' charges, and gives any maximum of the density on a bond between two like atoms of a non-metal or metalloid to those atoms.", "The remaining notes are on the crystal's structure and ground state.", "The crystal's structure is within 0.1 Å of space group C2/m.", "Without a U, the gap in r²SCAN+rVV10 of a compound with moments on an open d shell can be several times too narrow.", "r²SCAN+rVV10 can choose the wrong magnetic order, or give one to a crystal that really has none."], "values": {"mean_charges_e": {"Rb": 0.82, "K": 0.83, "Mn": 1.17, "S": -0.94}, "charges_of_unlike_sites_e": {"S1": -0.94, "S2": -0.89, "S3": -0.99}, "mean_basin_volumes_Å3": {"Rb": 28.2, "K": 21.3, "Mn": 11.2, "S": 34.8}}, "structure": {"cell": {"a": 6.641, "b": 7.128, "c": 8.658, "alpha": 70.99, "beta": 67.54, "gamma": 62.39}, "sites": [["Rb", "2i", 0.1905, 0.4376, 0.1794], ["K", "2i", 0.4133, 0.8071, 0.3648], ["Mn", "2i", 0.1131, 0.949, 0.8254], ["S", "2i", 0.1235, 0.1655, 0.5896], ["S", "2i", 0.2437, 0.0012, -0.0002], ["S", "2i", 0.3042, 0.6376, 0.7571]], "relaxed_in": "r²SCAN+rVV10", "starting_structure": "a calculated one from the Open Quantum Materials Database"}, "ground_state": {"method": "r²SCAN+rVV10", "program": "our DFT code", "energy_above_hull_meV_per_atom": 75, "magnetic_order": "antiferromagnetic"}, "run_times": {"this_property": ["Our DFT code, r²SCAN+rVV10 single point with Bader charges (24 atoms, 72 k-points, spin-polarised): 86 s on 16 vCPUs (Intel Xeon)."]}}